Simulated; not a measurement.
{"formula": "NbCo3", "space_group": "P6_3mc", "property": "relaxed structure and ground state", "method": {"name": "AM05", "program": "VASP 6.6.1", "in_general": "The crystal is relaxed with density functional theory in VASP, a plane-wave PAW code, using AM05, a GGA functional, with spin. DFT starts from a learned potential's guess (PET-MAD or PET-OMat) where that lies near the starting structure, and from the starting structure too where the guess goes far. A few collinear magnetic orders are tried wherever a moment survives, and the relaxation keeps the starting symmetry unless such an order lowers it. All this is at 0 K, for perfectly ordered crystals, without zero-point energy, spin–orbit coupling, a Hubbard U or long-range dispersion forces. VASP gives the energies, forces and stresses, and our own optimiser moves the atoms and the cell, with the stress corrected for the finite cutoff.", "caveats": ["The real crystal is a Laves phase of the MgNi₂ type, with Co on a quarter of the Nb sites. This is an ordered model of it."]}, "structure": {"cell": {"a": 4.642, "c": 15.186}, "sites": [["Nb", "2a", 0, 0, 0], ["Nb", "2a", 0, 0, 0.1887], ["Nb", "2b", "1/3", "2/3", 0.2704], ["Co", "2b", "1/3", "2/3", 0.4507], ["Co", "2b", "1/3", "2/3", 0.7246], ["Co", "2b", "1/3", "2/3", 0.9729], ["Co", "6c", 0.165, 0.835, 0.8505], ["Co", "6c", 0.4996, 0.5004, 0.599]], "relaxed_in": "AM05", "starting_structure": "a calculated one from the Materials Project", "before_relaxation": {"space_group": "P6_3mc", "cell": {"a": 4.72, "c": 15.472}, "sites": [["Nb", "2a", 0, 0, 0], ["Nb", "2a", 0, 0, 0.19], ["Nb", "2b", "1/3", "2/3", 0.2693], ["Co", "2b", "1/3", "2/3", 0.4484], ["Co", "2b", "1/3", "2/3", 0.7239], ["Co", "2b", "1/3", "2/3", 0.9725], ["Co", "6c", 0.1648, 0.8352, 0.8505], ["Co", "6c", 0.4997, 0.5003, 0.5988]]}}, "values": {"volume_Å3_per_atom": 11.81, "density_g_per_cm3": 9.48, "formation_energy_eV_per_atom": -0.132, "band_gap_eV": 0.0, "magnetic_order": "ferromagnetic", "net_spin_moment_μB_per_formula_unit": 1.79, "largest_atomic_spin_moment_μB": 1.33}, "notes_on_the_results": {"notes": ["Relaxed NbCo₃: space group P6_3mc, 24 atoms in the primitive cell, 11.81 Å³ per atom, 9.48 g/cm³", "Neighbours: Nb1 has 15 Co at 2.63 to 2.78 Å and 1 Nb at 2.87 Å. Nb2 has 12 Co (6 at 2.69, 3 at 2.74 and 3 at 2.79 Å) and 4 Nb (1 at 2.87 and 3 at 2.95 Å). Nb3 has 13 Co at 2.62 to 2.93 Å and 3 Nb at 2.95 Å. Co1 has 12 Co (3 at 2.62, 3 at 2.70 and 6 at 2.77 Å) and 4 Nb (1 at 2.74 and 3 at 2.78 Å). Co2 has 6 Co (3 at 2.33 and 3 at 2.34 Å) and 6 Nb (3 at 2.74 and 3 at 2.77 Å) [icosahedron]. Co3 has 9 Co (3 at 2.30, 3 at 2.34 and 3 at 2.70 Å) and 3 Nb at 2.71 Å [icosahedron]. Co4 has 8 Co (3 at 2.30, 3 at 2.34 and 2 at 2.77 Å) and 4 Nb (2 at 2.62, 1 at 2.63 and 1 at 2.79 Å) [icosahedron]. Co5 has 7 Co (6 at 2.32 to 2.34 and 1 at 2.62 Å) and 5 Nb (2 at 2.69, 2 at 2.77 and 1 at 2.93 Å) [icosahedron].", "Formation energy: −0.132 eV per atom, from bcc Nb (space group Im-3m) and ferromagnetic hcp Co (space group P6_3/mmc).", "Magnetism: undecided, since the lowest states are too close to rank with confidence. One has opposed spins and no net moment, and the results here are for another, which is ferromagnetic, with a net moment of 1.79 μB per formula unit (μ₀M = 0.442 T). The moments within atomic spheres, whose radii are about 0.4 of each atom's shortest bond and so grow with it, are Nb1 −0.15, Nb2 −0.14, Nb3 −0.17, Co1 1.33, Co2 0.58, Co3 0.85, Co4 0.57, Co5 0.59 μB.", "This is the lowest state found from 37 collinear starts. On the structure relaxed from parallel spins, rougher runs with fewer k-points give the states these energies in meV per Co, by the share of pairs that are opposed: parallel with another filling of the orbitals, −19.5; half of Co2–Co5 at 2.33 Å, none of Co1–Co5 at 2.62 Å and none of Co2–Co3 at 3.77 Å, −18.1; all of Co2–Co5 at 2.33 Å, none of Co1–Co5 at 2.62 Å and none of Co2–Co3 at 3.77 Å, −16.4; parallel, 0. With each relaxed and with the full k-points, the best other state lies 1.2 meV per Co higher. The list leaves out further states, from −10.1 up.", "Band gap (AM05): none, so it is a metal. The density of states at the Fermi level, averaged over about 0.1 eV, is 1.44 per eV per atom. Its spin polarisation is 47%, in favour of the minority spin."]}, "run_times": {"this_calculation": ["The learned potential PET-OMat, first guess at the structure, which DFT may not use (24 atoms): 7 s on 4 vCPUs (Intel Xeon).", "VASP, AM05 single point, 49 runs: from 2.7 min (24 atoms, 147 k-points, light settings) to 6.2 h (48 atoms, 162 k-points, spin-polarised) on 32 vCPUs, summing to 31 h.", "The learned potential PET-OMat, finite-difference Hessian to precondition DFT's relaxation, 3 runs: from 8 s (24 atoms) to 15 s (48 atoms) on 4 vCPUs (Intel Xeon), summing to 35 s.", "VASP, AM05 relaxation, 4 runs (spin-polarised): from 29 min (24 atoms, 98 k-points, 3 steps) to 7.4 h (48 atoms, 49 k-points, 8 steps) on 32 vCPUs, summing to 10 h.", "VASP, AM05 single point with band energies (24 atoms, 324 k-points, bands at 57 k-points, spin-polarised): 53 min on 32 vCPUs (Intel Xeon).", "Together these used 1336 vCPU-hours."]}}